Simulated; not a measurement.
{"material": "amorphous Al₄₉P₃₀B₂₁ oxide", "nominal_atomic_percent": {"Al": 17.5, "B": 7.5, "O": 64.29, "P": 10.71}, "how_its_cells_were_made": "The learned potential PET-MAD-S 1.6 cooled 6 melts of about 101 atoms (starting temperature 3500 to 4500 K) at 97 to 120 K/ps, with its pressure corrected to DFT's, to 45% of their starting temperature, and then to 300 K in a few ps. VASP, in r²SCAN+rVV10 without spin, then relaxed each glass's atoms and volume at 0 K. Springs kept the hot anions from pairing. So fast a quench leaves more disorder than a real glass has, and the composition may really crystallise or unmix.", "cell": "Number 3 of 6. One cell's values scatter about the glass's.", "atoms_in_the_cell": {"Al": 18, "B": 8, "O": 64, "P": 10}, "structure": {"method": "A learned potential's quench, last relaxed in r²SCAN+rVV10 by our DFT code.", "cubic_cell_side_angstrom": 10.765, "positions_angstrom": {"Al": [[1.74, 5.62, 6.03], [1.1, 9.39, 6.66], [10.54, 6.67, 0.14], [3.52, 5.27, 3.6], [9.66, 8.97, 1.61], [3.75, 10.11, 8.46], [6.99, 1.59, 4.26], [4.75, 2.89, 1.94], [4.33, 7.49, 10.11], [2.63, 1.67, 9.82], [1.24, 9.91, 10.53], [8.64, 5.65, 1.77], [1.51, 9.15, 3.43], [3.97, 2.02, 4.2], [10.49, 3.32, 0.7], [6.27, 6.73, 4.23], [6.63, 9.37, 9.03], [1.53, 3.31, 3.68]], "B": [[7.59, 7.1, 8.26], [8.1, 10.09, 6.74], [3.4, 7.94, 6.68], [8.39, 5.09, 4.58], [10.13, 0.77, 6.93], [5.15, 6.82, 7.77], [2.03, 3.17, 0.83], [0.47, 0.79, 2.67]], "O": [[4.24, 6.47, 8.73], [6.47, 8.48, 4.32], [0.58, 0.27, 6.93], [1.92, 5.03, 4.38], [4.8, 5.91, 4.48], [8.77, 6.85, 7.52], [4.42, 0.69, 5.27], [6.97, 10.76, 3.56], [1.35, 1.43, 3.41], [0.3, 10.17, 2.55], [4.65, 2.71, 6.79], [8.69, 4.1, 5.6], [8.7, 1.97, 4.29], [9.3, 7.24, 1.32], [9.14, 2.22, 10.75], [2.35, 0.06, 0.96], [3.87, 1.16, 2.6], [1.07, 9.09, 5.01], [9.92, 4.93, 0.7], [4.86, 9.01, 9.32], [5.65, 2.52, 3.63], [8.38, 9.81, 5.39], [7.58, 7.94, 9.33], [5.2, 4.57, 1.66], [1.25, 2.77, 10.5], [2.98, 8.03, 0.41], [7.37, 5.15, 0.59], [6.47, 6.48, 7.79], [0.01, 0.4, 10.29], [4.75, 7.7, 6.78], [7.04, 9.61, 7.37], [0.16, 5.89, 6.76], [6.65, 1.45, 6.06], [7.65, 6.09, 5.02], [2.27, 10.62, 9.28], [8.84, 4.87, 3.32], [10.42, 1.54, 1.77], [6.73, 6.41, 2.5], [4.95, 0.35, 7.64], [4.84, 10.29, 1.1], [8.84, 10.48, 0.92], [2.71, 4.45, 7.0], [1.24, 3.62, 1.86], [3.31, 6.23, 2.15], [5.88, 1.86, 0.94], [6.64, 10.76, 10.16], [0.18, 8.61, 0.23], [0.03, 3.33, 4.56], [3.41, 3.46, 3.25], [2.88, 9.16, 7.2], [0.1, 8.28, 7.61], [10.52, 6.38, 9.18], [4.35, 1.0, 9.91], [1.37, 7.73, 2.43], [2.52, 7.11, 6.15], [3.33, 2.85, 0.64], [2.61, 2.22, 8.1], [9.87, 2.12, 6.53], [2.61, 2.48, 5.48], [9.02, 0.1, 7.39], [5.42, 6.77, 0.44], [3.21, 9.56, 2.96], [8.66, 8.96, 3.12], [1.43, 6.13, 0.52]], "P": [[9.68, 0.88, 0.46], [5.49, 0.67, 0.11], [7.6, 9.46, 4.07], [6.13, 5.7, 1.26], [10.29, 6.87, 7.77], [3.52, 10.61, 1.93], [3.05, 2.99, 6.87], [2.27, 7.02, 1.4], [5.21, 1.22, 6.46], [9.53, 2.86, 5.22]]}}, "density": {"method": "The volume that VASP's r²SCAN+rVV10 gave after the learned potential's quench.", "known_error": "It was 4% from the measured density (root mean square) in 45 oxide glasses and dense films.", "g_per_cm3": 2.54}, "thermal_conductivity": {"method": "Calculated by the harmonic theory of Allen and Feldman, in r²SCAN+rVV10 without spin, by our plane-wave PAW DFT code. That relaxed the cell's atoms again at its volume, to 0.003 eV/Å, and found its force constants by perturbation theory, at 500 eV and Γ. They were interpolated to 4×4×4 wavevectors, with the long-ranged forces of the Born charges. A mode's diffusivity sums its couplings to the others by the heat flux, and we gave that sum's delta function a Gaussian's standard deviation of 1.6 meV, which is four spacings of the lower half of the modes. The modes have Bose–Einstein statistics, and the structure is frozen at every temperature. Anharmonicity, the long free paths of sound waves, any electrons' heat and a film's interfaces are left out.", "known_error": "It usually reads low, and it failed its check on films. For about 55 bulk oxide glasses at room temperature, it gave a median 0.8 of the measured value, and 0.65 to 1.1 for eight in ten. About a quarter of those were measured as diffusivities, which we multiplied by our own heat capacities. For 19 oxide and nitride films the median was 0.8 too, but that range was 0.5 to 1.6, and it predicted the changes between one laboratory's films no better than assuming none. In–Zn and In–Ga–Zn oxides read 0.45 to 0.75, and no oxide of Hf or Zr could be checked. Other temperatures are nearly unchecked, and the cold values can be much lower still, as Si₃N₄'s was at 100 K.", "at_300_k_w_per_m_k": 0.824, "along_x_y_and_z_at_300_k_w_per_m_k": [0.829, 0.845, 0.798], "by_temperature_w_per_m_k": {"100 K": 0.397, "150 K": 0.557, "200 K": 0.673, "250 K": 0.759, "300 K": 0.824, "400 K": 0.911, "500 K": 0.966, "600 K": 1.0}}, "dielectric_response": {"method": "Perturbation theory in r²SCAN+rVV10 by our DFT code, on a shifted 2×2×2 mesh, with the ions' part from the harmonic modes at Γ. One soft mode can dominate that part in a cell.", "known_error": "These weren't themselves checked against measurements. In 356 oxide cells both constants were a median 2% above those of a method in VASP, whose static constant erred by about 25% against measured oxides. That one was 1.6 to 1.8 times too high for five of nine films with much La or Zr, and only 0.4 to 0.6 of the four highest measured constants, those of Nb₂O₅, SrTa₂O₆, LaLuO₃ and a bismuth borate.", "electronic_dielectric_constant": 2.37, "static_dielectric_constant": 5.33, "mean_born_charges_e": {"Al": 2.8, "B": 2.12, "O": -1.59, "P": 3.46}}, "run_times": ["r²SCAN+rVV10 relaxation, perturbation theory with a field and Allen–Feldman sums in our DFT code (100 atoms): 313 s on 16 vCPUs (AMD EPYC)."]}